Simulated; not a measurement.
{"formula": "CuGaSe2", "space_group": "I-42d", "property": "the elastic constants, and the bulk, shear and Young's moduli", "method": {"name": "small strains, starting from the crystal as relaxed in vdW-DF3-opt2", "program": "VASP 6.6.1", "run_in": "vdW-DF3-opt2", "as_run": ["VASP strained the relaxed crystal, in vdW-DF3-opt2."], "in_general": "The cell is strained slightly along each independent direction, its atoms are relaxed, and the elastic constants are read from the stresses, in the ground state's own method and magnetic order. The moduli are Hill's means for a dense polycrystal at 0 K. They say how a perfect crystal gives at first, and nothing of when it yields or breaks. Our DFT code, VASP or ABINIT gives the forces and stresses, and our own scripts fit the constants to them. Outside our DFT code they also relax the atoms, and they correct VASP's stress for its cutoff."}, "notes": ["VASP strained the relaxed crystal, in vdW-DF3-opt2."], "structure": {"cell": {"a": 5.633, "c": 11.178}, "sites": [["Cu", "4a", 0, 0, 0], ["Ga", "4b", 0, 0, 0.5], ["Se", "8d", 0.2431, 0.25, 0.125]], "relaxed_in": "vdW-DF3-opt2", "starting_structure": "a measured one from the Crystallography Open Database"}, "values": {"bulk_modulus_in_GPa": 65, "shear_modulus_in_GPa": 28, "Young's_modulus_in_GPa": 73}, "notes_on_the_results": {"notes": ["Elastic constants in GPa (atoms relaxed under strains of about 2%, x along a and y in the plane of a and b): C₁₁ = 87.9, C₁₂ = 53.3, C₁₃ = 53.1, C₃₃ = 87.2, C₄₄ = 38.4, C₆₆ = 39.0.", "A polycrystal, by Hill's mean: bulk modulus 64.7 GPa, shear modulus 28.0 GPa, Young's modulus 73.3 GPa, Poisson's ratio 0.31."]}, "run_times": {"this_calculation": ["The learned potential PET-OMat, finite-difference Hessian to precondition DFT's relaxation, 4 runs (8 atoms): 7 to 12 s each on 4 vCPUs, summing to 38 s.", "VASP, vdW-DF3-opt2 relaxation in a fixed cell for the elastic constants, 4 runs (8 atoms, 12×12×12 k-mesh, 3 steps): 6.6 to 26 min each on 16 vCPUs, summing to 66 min.", "Together these used 18 vCPU-hours."]}}